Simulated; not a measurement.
{"formula": "YPdPtIn", "space_group": "P-3m1", "property": "relaxed structure and formation energy", "method": {"name": "r²SCAN", "program": "our DFT code", "known_error": "On alloys and other crystals with few anions or none in our tests, it missed measured formation enthalpies by 0.05 eV per atom and volumes by 1.5% on average. Its competing phases and elements may have used any of our builds. Put on one zero, their energies agreed within 0.13 meV per atom in nine of ten, but about one magnetic run in fifty ended in another state."}, "notes": ["A learned potential took the relaxation's first steps, and DFT finished it. No distortion of lower symmetry was looked for, except any that an order of spins or orbitals brings, so the crystal may be unstable against one.", "The values with spin–orbit coupling rest on a further run, with no atom moved. All the others leave it out. In our tests on six compounds, our DFT code and VASP differed by 0.01 eV per atom on average in the coupling's effect on the formation energy.", "The hull is built from a list of measured and predicted phases of these elements, in the same method. Most of those were relaxed by a learned potential and then loosely by DFT, which in a few left the potential's cell as it was.", "In our tests the cohesive energies of 22 transition metals missed by 0.4 eV per atom on average, and a compound carries its elements' errors in proportion.", "The states at the Fermi level are averaged over about 0.1 eV.", "A label such as In1 counts that element's sites, in the structure's order.", "The formation energy is relative to hcp Y (ferromagnetic in r²SCAN, unlike the real metal; the moments lower that metal by about 40 meV per Y atom), fcc Pd (ferromagnetic in r²SCAN, unlike the real metal; the moments lower that metal by about 10 meV per Pd atom), fcc Pt and tetragonal In."], "values": {"formation_energy_eV_per_atom": -0.986, "energy_above_hull_meV_per_atom": 7, "cohesive_energy_eV_per_atom": 5.06, "band_gap_eV": 0.0, "states_at_fermi_level_per_eV_per_atom": 0.55, "unenhanced_sommerfeld_coefficient_mJ_per_K2_per_mol_of_atoms": 1.31, "density_g_per_cm3": 10.37, "volume_Å3_per_atom": 20.22, "magnetic_order": "none", "formation_energy_with_spin_orbit_eV_per_atom": -0.969, "band_gap_with_spin_orbit_eV": 0.0, "states_at_fermi_level_with_spin_orbit_per_eV_per_atom": 0.56, "dimensions_of_bonding": 3, "is_polar": false, "nearest_neighbours_Å": {"Pd–In": 2.74, "Pt–In": 2.76, "Y–Pt": 2.96}, "neighbours": {"Y": "4 Pt (3 at 2.96 and 1 at 3.04 Å), 4 Pd at 3.05 Å and 6 In (3 at 3.43 and 3 at 3.49 Å)", "Pd": "3 In at 2.74 Å, 1 Pt at 2.90 Å, 3 Pd at 3.03 Å and 4 Y at 3.05 Å", "Pt": "3 In at 2.76 Å, 1 Pd at 2.90 Å, 4 Y (3 at 2.96 and 1 at 3.04 Å) and 3 Pt at 3.13 Å", "In1": "6 Pt at 2.76 Å and 6 Y at 3.43 Å", "In2": "6 Pd at 2.74 Å and 6 Y at 3.49 Å"}, "lowest_mixture_of_other_formulas": [{"formula": "Y2PdPt3In2", "space_group": "P3m1", "share_of_atoms": 0.367, "formation_energy_eV_per_atom": -1.034, "structure_is_from": "OQMD"}, {"formula": "YPtIn", "space_group": "P-62m", "share_of_atoms": 0.337, "formation_energy_eV_per_atom": -1.126, "structure_is_from": "the Materials Project"}, {"formula": "YPd3", "space_group": "Pm-3m", "share_of_atoms": 0.184, "formation_energy_eV_per_atom": -0.883, "structure_is_from": "the Materials Project"}, {"formula": "Pd13In9", "space_group": "P-3m1", "share_of_atoms": 0.112, "formation_energy_eV_per_atom": -0.588, "structure_is_by_analogy": true}], "energy_above_that_mixture_meV_per_atom": 2}, "structure": {"cell": {"a": 4.558, "c": 8.99}, "sites": [["Y", "2d", "1/3", "2/3", 0.2447], ["Pd", "2d", "1/3", "2/3", 0.5835], ["Pt", "2d", "1/3", "2/3", 0.9061], ["In", "1a", 0, 0, 0], ["In", "1b", 0, 0, 0.5]], "relaxed_in": "r²SCAN", "before_relaxation": {"source": "a calculated one from the Open Quantum Materials Database", "space_group": "P-3m1", "cell": {"a": 4.599, "c": 9.003}, "sites": [["Y", "2d", "1/3", "2/3", 0.2438], ["Pd", "2d", "1/3", "2/3", 0.585], ["Pt", "2d", "1/3", "2/3", 0.9053], ["In", "1a", 0, 0, 0], ["In", "1b", 0, 0, 0.5]]}}, "notes_on_the_results": {"notes": ["The crystal lies 7 meV per atom above another structure of this formula, one from OQMD in space group P6_3mc. That structure has a formation energy of −0.993 eV per atom and 20.2 Å³ per atom, and is listed with 8 atoms in its primitive cell. On its own mesh of k-points, that structure's gap is zero in r²SCAN.", "No lower state came from starting with parallel or opposed spins."]}, "run_times": {"relaxation_and_ground_state": ["The learned potential PET-MAD, first guess at the structure, which DFT may not use (8 atoms): 16 s on 4 vCPUs (AMD EPYC).", "Our DFT code, r²SCAN single point, 8 runs (8 atoms): from 8 s (256 k-points, light settings) to 21 s (726 k-points) on 4 vCPUs (AMD EPYC), summing to 1.8 min.", "Our DFT code, r²SCAN single point, 4 runs (16 atoms, 128 k-points, spin-polarised, light settings): 10 to 25 s each on 16 vCPUs (AMD EPYC), summing to 69 s.", "Our DFT code, r²SCAN relaxation (8 atoms, 288 k-points, 5 steps): 9 s on 16 vCPUs (AMD EPYC).", "Our DFT code, r²SCAN single point with band energies (8 atoms, 375 k-points, bands at 208 k-points): 13 s on 16 vCPUs (AMD EPYC).", "Our DFT code, r²SCAN single point with density of states (8 atoms, 196 k-points, 1,568-point k-mesh for the density of states): 11 s on 16 vCPUs (AMD EPYC).", "Our DFT code, r²SCAN+SOC single point with density of states (8 atoms, 196 k-points, 1,568-point k-mesh for the density of states): 24 s on 16 vCPUs (AMD EPYC).", "Together these used 42 vCPU-minutes."]}}